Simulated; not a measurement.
{"formula": "Li2CaSiS4", "space_group": "I-42m", "property": "band gap under pressure", "method": {"name": "r²SCAN, from cells of slightly less and more volume with the shape and atoms relaxed, at 0 K", "program": "dft", "known_error": "In our tests of r²SCAN on nine mostly stiff crystals without moments, the gap's dE/d ln V was on average 1.0 eV from the measured one and its dE/dP 7 meV per GPa, though a soft crystal's error per GPa can be many times that."}, "notes": ["The remaining notes are on the crystal's structure and ground state.", "The gap in r²SCAN is typically 20 to 30% too narrow, by our tests."], "caution": "Some of these results are doubtful; see the notes after them.", "values": {"gap_slope_with_pressure_meV_per_GPa": -11.4, "gap_slope_with_log_volume_eV": 0.54, "least_direct_gap_slope_with_log_volume_eV": 0.54, "hydrostatic_bulk_modulus_GPa": 47.7}, "structure": {"cell": {"a": 6.43, "c": 7.482}, "sites": [["Li", "4d", 0, 0.5, 0.25], ["Ca", "2a", 0, 0, 0], ["Si", "2b", 0, 0, 0.5], ["S", "8i", 0.1927, 0.1927, 0.339]], "relaxed_in": "r²SCAN", "starting_structure": "a calculated one, made by putting other elements into a structure from the Materials Project or the Crystallography Open Database and relaxing it with the learned potential PET-OMat"}, "ground_state": {"method": "r²SCAN", "program": "dft", "energy_above_hull_meV_per_atom": 9, "band_gap_eV": 3.08, "magnetic_order": "none"}, "notes_on_the_results": {"notes": ["With 2% less and more volume (steps of 0.02 in ln V), and the shape and atoms relaxed, the pressure changes by +1.00 and −0.91 GPa, which is a bulk modulus of 47.7 GPa. Each 1% of volume changes a by 0.25% and c by 0.49%.", "The r²SCAN gap changes by −10 meV when squeezed and by +11 meV when stretched, so dE/d ln V is 0.54 eV and dE/dP is −11.4 meV per GPa.", "The gap stays direct, so the least direct gap has nearly the same slope.", "A slope of under 1 eV in the volume is within the method's error, so even its sign is unsure."]}, "run_times": {"this_property": ["r²SCAN relaxation in a fixed cell, 5 runs (8 atoms, 256 k-points): from 17 s (1 step) to 38 s (4 steps) on 4 vCPUs (Intel Xeon), summing to 2.2 min.", "r²SCAN single point with band energies, 3 runs (8 atoms, 75 k-points, bands at 37 k-points): 10 s each on 4 vCPUs (Intel Xeon), summing to 30 s.", "Together these used 11 vCPU-minutes."]}}